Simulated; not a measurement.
{"formula": "Tm2Cu(SO4)2(TeO3)2", "space_group": "P-1", "property": "orbital make-up of the electronic states", "method": {"name": "r²SCAN+U (U = 3 eV on Cu), with Löwdin's projections of the states", "program": "our DFT code", "known_error": "In our tests on eleven compounds of Cr to Ni, VASP's U, which acts on other orbitals than our DFT code's, gave the d states 1 to 9 points more of the valence edge, in one made the lowest empty state another band's, and moved the d states' centre up by up to 0.4 eV and the anion's p down by up to 0.6 in the five where those were compared, while another choice of orbitals often changes a share by 10 to 60% of itself."}, "notes": ["Our DFT code projects the states on free atoms' orbitals, made orthogonal by Löwdin's method, and our own script averages over energy, so counts and shares are approximate.", "A shell's centre is the mean energy of the middle 80% of its filled states, over all its element's atoms, and its marks are the means around their 10% and 90% points. Its count includes its share of the bonds, so a formally empty shell has one too.", "What a shell has below the lowest energy that is counted, as in the 2s bands of N, O and F, is left out, so its count can be short.", "Energies are from the valence-band top, and states are counted down to −12 eV, or −17 for Te 5s. A shell may have gaps between its marks, so its centre is a mean and needn't be a level. Weight in a distant band can pull a mark far out, and the centre too.", "The U lowers the filled states of the shell that it acts on and raises the empty ones, so these figures depend on its size.", "The shares of the highest filled and the lowest empty state are means over any states that are degenerate with them. Those within 0.3 eV can differ, since a flatter band nearby can outweigh that state.", "The rest of the states lies in shells that aren't named, such as most elements' outer s, or in no orbital, as between the atoms. Most metals' empty p shells aren't projected on, so their neighbours' counts and shares take in part of that weight.", "The d shell of Tm is wide enough to take in part of the neighbours' states, so its weight in the filled states can be too high.", "These states are calculated without spin–orbit coupling, which would split Te 5p.", "The remaining notes are on the crystal's structure and ground state.", "Tm is calculated as trivalent, with its 4f electrons held in the core, so their moment and levels are left out. Its PAW file is pslibrary's, regenerated with an added f projector that was set by agreement with VASP.", "Tm's empty 4f level may really lie below the conduction band, and narrow the gap.", "VASP's runs for spin–orbit coupling didn't start from the ground state's filling of the orbitals, and with a U they may have ended in others.", "In our tests on ten oxides and oxychlorides of divalent Cu, the gap in r²SCAN with a U missed measured ones by 0.4 eV on average, and was from 1.0 too narrow to 0.4 too wide.", "The ground state's values with spin–orbit coupling are our DFT code's without it, plus the changes that VASP finds in r²SCAN+U, since our DFT code can't add it with our PAW files that hold 4f electrons in the core.", "r²SCAN+U can choose the wrong magnetic order, or give one to a crystal that really has none."], "caution": "The crystal's structure or ground state is in some doubt; see the notes after the results.", "values": {"filled_shells": {"Tm 5d": {"electrons_per_atom": 1.1, "centre_eV": -3.7, "lower_mark_eV": -7.6, "upper_mark_eV": -1.2}, "Cu 3d": {"electrons_per_atom": 9.2, "centre_eV": -2.91, "lower_mark_eV": -5.2, "upper_mark_eV": -0.7}, "Te 5s": {"electrons_per_atom": 1.4, "centre_eV": -7.83, "lower_mark_eV": -9.8, "upper_mark_eV": -0.9}, "Te 5p": {"electrons_per_atom": 1.9, "centre_eV": -3.99, "lower_mark_eV": -5.9, "upper_mark_eV": -0.9}, "S 3p": {"electrons_per_atom": 1.2, "centre_eV": -6.6, "lower_mark_eV": -7.2, "upper_mark_eV": -4.4}, "O 2p": {"electrons_per_atom": 4.9, "centre_eV": -2.94, "lower_mark_eV": -6.8, "upper_mark_eV": -0.7}}, "shares_within_0.3_eV_of_the_valence_band_top_percent": {"O 2p": 68, "Cu 3d": 26, "Tm 5d": 1, "Te 5p": 1, "Te 5s": 1, "the rest": 3}, "shares_within_0.3_eV_of_the_conduction_band_bottom_percent": {"Cu 3d": 67, "O 2p": 25, "Te 5p": 2, "Tm 5d": 1, "the rest": 5}, "shares_of_the_highest_filled_state_percent": {"O 2p": 74, "Cu 3d": 21, "Tm 5d": 1, "Te 5s": 1, "the rest": 3}, "shares_of_the_lowest_empty_state_percent": {"Cu 3d": 67, "O 2p": 25, "Te 5p": 2, "the rest": 5}}, "structure": {"cell": {"a": 5.133, "b": 7.768, "c": 8.036, "alpha": 62.62, "beta": 73.96, "gamma": 85.04}, "sites": [["Tm", "2i", 0.0671, 0.2513, 0.5206], ["Cu", "1a", 0, 0, 0], ["Te", "2i", 0.4924, 0.7252, 0.1562], ["S", "2i", 0.2574, 0.748, 0.7482], ["O", "2i", 0.1431, 0.7453, 0.9372], ["O", "2i", 0.1444, 0.5856, 0.7369], ["O", "2i", 0.1771, 0.9242, 0.5907], ["O", "2i", 0.2487, 0.5577, 0.3915], ["O", "2i", 0.2505, 0.9271, 0.1609], ["O", "2i", 0.2723, 0.1889, 0.7504], ["O", "2i", 0.4451, 0.2616, 0.2891]], "relaxed_in": "r²SCAN+U (U = 3 eV on Cu)", "starting_structure": "a measured one from the Crystallography Open Database"}, "ground_state": {"method": "r²SCAN+U", "program": "our DFT code", "energy_above_hull_meV_per_atom": 0, "magnetic_order_without_4f_moments": "antiferromagnetic"}, "notes_on_the_results": {"notes": ["The remaining notes are on the crystal's structure and ground state.", "The electrons with a U may settle in several states, and this is the lowest that a search found in this cell."]}, "run_times": {"this_property": ["Our DFT code, r²SCAN+U single point with density of states (42 atoms, 48 k-points, 448-point k-mesh for the density of states, spin-polarised): 4.2 min on 16 vCPUs (AMD EPYC)."]}}